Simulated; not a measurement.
{"series": "Interstitial Pd at the dislocations of Si", "what_changes": "the dislocation", "about": "These values are gathered from the members' own records, and the series may have further members that aren't given here. A pair of members is compared in the methods that have both. The methods disagree on it if two put it in opposite orders, each by more than any stated margin, and it's otherwise too close to tell if one is within that margin. Signs are counted likewise. A percentage is null where the mean size is within the margin. Agreement between methods doesn't show that they're right.", "quantities": [{"quantity": "the binding energy at the best place found, with the Fermi level at mid-gap unless a note says otherwise, in eV (positive for attraction)", "methods_and_checks": ["Plane-wave PAW DFT, on periodic arrays of dislocations 1 to 4 nm apart. r²SCAN relaxed the structures, and the other methods are single points. This kind of calculation missed its small check against measurements. In Si, r²SCAN binds neutral O 44% and neutral B 90% more strongly than measured, and neutral Au 53% more weakly, though measurements average over sites. A weaker check of sites, mostly against images of nitride alloys, passed with 9 of 10: in eight cases in GaN, AlN and diamond (four from one experiment) r²SCAN puts the solute on the observed side of the core, as its size alone would, and in GaN it picks the dislocation that gathers more Al, but not the one that gathers more Mg. Binding energies in other hosts, and the charge levels, are unchecked."], "members": [{"member": "30° Shockley partial", "r²SCAN": 0.78, "HSE06": 0.76, "dielectric-dependent r²SCAN hybrid": 0.81}, {"member": "90° Shockley partial (double period)", "r²SCAN": 0.81, "HSE06": 0.82, "dielectric-dependent r²SCAN hybrid": 0.83}, {"member": "90° Shockley partial (single period)", "note": "Its record lists doubts.", "r²SCAN": 0.85, "HSE06": 0.85, "dielectric-dependent r²SCAN hybrid": 0.86}, {"member": "Frank partial of interstitial type", "r²SCAN": 1.04, "HSE06": 1.02, "dielectric-dependent r²SCAN hybrid": 1.07}, {"member": "Frank partial of vacancy type", "r²SCAN": 1.09, "HSE06": 1.06, "dielectric-dependent r²SCAN hybrid": 1.1}, {"member": "perfect 60° dislocation (glide set)", "note": "In r²SCAN the clean cell would itself take up charge at that Fermi level, so the neutral line isn't the true reference there.", "r²SCAN": 0.98, "HSE06": 0.96, "dielectric-dependent r²SCAN hybrid": 0.99}, {"member": "Lomer edge dislocation", "note": "Its record lists doubts.", "r²SCAN": 0.95, "HSE06": 0.92, "dielectric-dependent r²SCAN hybrid": 0.97}, {"member": "perfect screw dislocation (glide set)", "r²SCAN": 1.14, "HSE06": 1.14, "dielectric-dependent r²SCAN hybrid": 1.16}], "agreement": {"margin": 0.03, "all methods": {"on_each_member's_sign": {"agree": 8, "disagree": 0}, "on_each_pair's_order": {"agree": 24, "disagree": 0, "too_close_to_tell": 4}}, "HSE06 against r²SCAN": {"on_each_member's_sign": {"agree": 8, "disagree": 0}, "on_each_pair's_order": {"agree": 25, "disagree": 0, "too_close_to_tell": 3}, "mean_difference": -0.0138, "mean_absolute_difference_as_percent_of_the_mean_size": 1.7, "mean_absolute_difference_in_changes_between_members_as_percent_of_their_mean_size": 10.8}, "dielectric-dependent r²SCAN hybrid against r²SCAN": {"on_each_member's_sign": {"agree": 8, "disagree": 0}, "on_each_pair's_order": {"agree": 24, "disagree": 0, "too_close_to_tell": 4}, "mean_difference": 0.0188, "mean_absolute_difference_as_percent_of_the_mean_size": 2.0, "mean_absolute_difference_in_changes_between_members_as_percent_of_their_mean_size": 6.0}}}]}